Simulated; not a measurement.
{"formula": "Pd2OF2", "space_group": "I4_1/amd", "property": "spin–orbit splittings at the band edges", "method": {"name": "r²SCAN with spin–orbit coupling", "program": "dft", "known_error": "In our tests on 11 semiconductors with no atom heavier than tellurium, r²SCAN's split-off energies were typically 5% under the measured ones (in Carrier and Wei, arXiv:cond-mat/0403409), while its gaps are usually too narrow, and its spin splittings have had only one test against measurement (Sakano et al., arXiv:1205.3005)."}, "notes": ["The bands, and so the gap, were made self-consistent with spin–orbit coupling, with no atom moved.", "The crystal has an inversion, which with time reversal keeps every level twofold, so no band's spins are split.", "Coordinates of k are in the reciprocal axes of the conventional cell.", "The remaining notes are on the crystal's structure and ground state.", "In our tests on compounds of Rh, Ir, Pd, Pt or Au with oxygen or a halogen, the gap in r²SCAN was typically 30 to 50% narrower than HSE06's, which may itself be too wide."], "structure": {"origin_choice": 2, "cell": {"a": 6.005, "c": 10.413}, "sites": [["Pd", "8c", 0, 0, 0], ["O", "4a", 0, 0.75, 0.125], ["F", "8e", 0, 0.25, 0.1309]], "relaxed_in": "r²SCAN", "starting_structure": "a calculated one from the Open Quantum Materials Database"}, "values": {"r²SCAN_gap_without_the_coupling_eV": 1.22, "r²SCAN_gap_with_the_coupling_eV": 1.19, "valence_top_at": "Γ", "conduction_bottom_at": "near k = (0.23, 0.02, 0)", "valence_spin_splitting_meV": 0, "valence_spin_splitting_coefficient_α_eV_Å": 0, "conduction_spin_splitting_meV": 0, "conduction_spin_splitting_coefficient_α_eV_Å": 0}, "ground_state": {"method": "r²SCAN", "program": "dft", "energy_above_hull_meV_per_atom": 109, "magnetic_order": "none"}, "notes_on_the_results": {"notes": ["Without the coupling, the valence edge at Γ has three levels within 69 meV. With it, the second pair of levels there lies 20 meV lower than the first, and the third 93 meV lower. The closest fit to one threefold level has a split-off energy of 48 meV. That doesn't count as a value, since unrelated levels can fit so small an energy by chance.", "Without the coupling, the conduction edge isn't a threefold level that lies clear of the other bands, so it gets no split-off energy.", "The remaining notes are on the crystal's structure and ground state.", "The crystal's relaxation began in space group Fddd with 10 atoms in the primitive cell, and ended within 0.03 Å of the higher symmetry of space group I4_1/amd."]}, "run_times": {"this_property": ["r²SCAN+SOC single point with band energies (10 atoms, 4×4×4 k-mesh, with a search for the band edges over many further k-points): 11 s on 16 vCPUs (AMD EPYC)."]}}